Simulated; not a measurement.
{"formula": "Ca11InSb9", "space_group": "Iba2", "property": "Bader charges", "method": {"name": "r²SCAN+rVV10, with Bader's analysis of the density", "program": "our DFT code", "known_error": "In our tests on over 100 crystals, our DFT code's and VASP's mean charges of an element differed by 0.01 e in the median, and by about 0.3 e at most, in perchlorates, where our DFT code's match a calculation with all the electrons."}, "notes": ["Sites are numbered by element in the order of the structure's list, and are given only where an element's atoms differ by 0.05 e or more.", "A Bader charge is not an oxidation state: in a salt it's usually smaller, and in an alloy it also counts how the atoms share the space.", "Our own script averages the atoms' charges, and gives any maximum of the density on a bond between two like atoms of a non-metal or metalloid to those atoms.", "The values leave out spin–orbit coupling.", "The remaining notes are on the crystal's structure and ground state.", "Without spin–orbit coupling, a narrow gap in r²SCAN+rVV10 of a compound of Sb, Te, Hg or Tl can be too wide as well as too narrow."], "values": {"mean_charges_e": {"Ca": 1.39, "In": 0.14, "Sb": -1.72}, "charges_of_unlike_sites_e": {"Ca1": 1.39, "Ca2": 1.36, "Ca3": 1.38, "Ca4": 1.41, "Ca5": 1.41, "Ca6": 1.41, "Sb1": -2.04, "Sb2": -1.45, "Sb3": -1.69, "Sb4": -1.59, "Sb5": -1.97}, "mean_basin_volumes_Å3": {"Ca": 15.4, "In": 26.0, "Sb": 47.1}}, "structure": {"cell": {"a": 11.833, "b": 12.521, "c": 16.728}, "sites": [["Ca", "4a", 0, 0, 0], ["Ca", "8c", 0.073, 0.2779, 0.0173], ["Ca", "8c", 0.088, 0.2733, 0.3351], ["Ca", "8c", 0.1632, 0.1765, 0.6763], ["Ca", "8c", 0.1836, 0.4431, 0.8039], ["Ca", "8c", 0.1826, 0.447, 0.5463], ["In", "4a", 0, 0, 0.2833], ["Sb", "4b", 0, 0.5, 0.424], ["Sb", "8c", 0.0356, 0.3914, 0.1784], ["Sb", "8c", 0.1352, 0.1189, 0.1705], ["Sb", "8c", 0.1512, 0.1431, 0.8664], ["Sb", "8c", 0.1753, 0.1769, 0.4938]], "relaxed_in": "r²SCAN+rVV10", "starting_structure": "a calculated one from the Materials Project"}, "ground_state": {"method": "r²SCAN+rVV10", "program": "our DFT code", "energy_above_hull_meV_per_atom": 0, "magnetic_order": "none"}, "run_times": {"this_property": ["Our DFT code, r²SCAN+rVV10 single point with Bader charges (42 atoms, 45 k-points): 85 s on 16 vCPUs (AMD EPYC)."]}}